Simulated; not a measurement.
{"subject": "Diffusion of Ar along the (10-11)[1-210] symmetric tilt boundary of Ru (hcp)", "series": ["Solutes and the host's own atoms diffusing along the (10-11)[1-210] symmetric tilt boundary of Ru (hcp), in which the moving element changes", "Diffusion of Ar along grain boundaries of Ru (hcp), in which the boundary changes", "Diffusion of Ar along the (10-11)[1-210] symmetric tilt boundary of metals, in which the host changes"], "method": "Plane-wave PAW r²SCAN, at a cutoff of 450 eV, with no spin–orbit coupling, zero-point energy, tunnelling or entropy. The periodic cell has 140 sites and one defect, 8.3 Å from its images. Its size is fixed, as are the atoms at its second boundary, 14.4 Å away. The perfect crystal's cell has 96 sites, and meshes that are about as dense. A learned potential proposed the defect's forms and the hops between them, some of several atoms at once, within about 4.5 Å of the boundary. An optimiser of ours then relaxed on r²SCAN's forces the forms that might be lowest, and the forms and saddles of the lowest routes, aiming at 0.03 eV/Å, on 6 k-points and with a Gaussian smearing of 0.25 eV. Those runs had no spin. Hops in which atoms pass from site to site in a ring round the cell were left out. Each relaxed hop was traced from end to end, in steps that move no atom by more than about 1 Å, so a short one may have no points but its ends and its top. No frequencies were calculated. Each energy is a single point on 29 k-points, with a search for lower electronic states, extrapolated from a smearing of 0.15 eV. There the program solves a few k-points and interpolates to the rest, and the search's trials take a coarser mesh. The other methods are such single points on r²SCAN's deciding structures, on 29 k-points, scaled to their own volume of Ru: PBEsol (360 eV, lengths × 0.9954) and RPBE (360 eV, lengths × 1.0116). Lengths, charges and moments are r²SCAN's. A route is a chain of hops that carries Ar on without end, at least partly along the named direction, and its migration barrier is its highest point over that defect's lowest form. A guest and its vacancy or extra atom travel together, within about half the cell's width, so routes on which they part are left out. Each activation energy counts from the lowest state in its own cell, so where the boundary binds the mover it can have a higher one than the crystal and still carry more. An activation energy adds the cost of forming that defect from the lowest state of Ar in the same cell, with the host's atoms taken from or given to the perfect crystal.", "known_errors": "In random cases without a gap, a second search, twice as hard and on another potential, changed the easiest direction's value by 0.03 eV on average (2% of the mean value), and by over 0.1 eV in 4 of 32, and the other direction's by 0.02 eV on average (1% of the mean value), and by over 0.1 eV in 3 of 32. In tests, mostly of metals' grain boundaries, a new search in a cell of about twice the area changed the easiest direction's value by 0.15 eV on average (8% of the mean value), and by over 0.1 eV in 7 of 12, and the other direction's by 0.13 eV on average (6% of the mean value), and by over 0.1 eV in 3 of 11. One ordered boundary or interface at 0 K isn't a real one, which is more disordered and has many routes.", "lab_check": "This sort missed its lab check, of activation energies in metals. Differences between guests in one metal were off by 0.41 eV, or 148% of their measured size. Differences between metals' self-diffusion were off by 0.50 eV, or 54% of their measured size. Most guests' measurements are of the triple product, which includes segregation, and were compared with the route's top over the guest in the perfect crystal. The median of three of our higher-energy boundaries stood for a polycrystal. Each was taken in its easiest direction, though a real polycrystal needs the harder ones too.", "clean_boundary": {"method": "r²SCAN", "crystal": "hcp", "disorientation_deg": 57.59, "energy_J_m2": 0.591, "excess_volume_A": 0.06, "work_of_separation_J_m2": 5.73, "roomiest_hole_radius_A": 1.89, "roomiest_hole_radius_in_the_bulk_A": 1.89, "repeat_in_coincidence_cells": 1, "found_by": "A search of 1,969 trials on interatomic potentials, ranked by the learned PET-MAD, varied the grains' slide, the boundary's number of atoms and its repeat, at the crystal's composition. r²SCAN relaxed the lowest candidates, and this is the lowest of those that ended soundly, or the simplest that ties with it."}, "in_the_perfect_crystal": [{"defect": "Ar on a site", "searched": {"PET-MAD": {"starts": 5, "forms": 1}, "r²SCAN": {"forms": 1}}, "forms": [{"form": "A", "Ar": {"neighbours_A": {"Ru": [2.72, 2.72, 2.72, 2.72, 2.73, 2.73, 2.79, 2.8, 2.8, 2.8, 2.8, 2.8]}, "next_atom_beyond_those_A": 3.76, "Voronoi_volume_A3": 14.9, "from_the_nearest_Ru_site_A": 0.0, "Bader_charge_e": -0.15}, "over_the_lowest_form_eV": {"r²SCAN": 0.0}}], "lowest_form_over_the_lowest_state_of_Ar_here_eV": {"r²SCAN": 0.0, "PBEsol": 0.0, "RPBE": 0.0}}, {"defect": "Ar in place of Ru, with one Ru vacancy", "searched": {"PET-MAD": {"starts": 40, "forms": 12, "paths": 32}, "r²SCAN": {"forms": 3, "paths": 2, "further_tops_looked_at": 1}}, "forms": [{"form": "A", "Ar": {"neighbours_A": {"Ru": [2.44, 2.44, 2.45, 2.45]}, "next_atom_beyond_those_A": 3.06, "Voronoi_volume_A3": 17.7, "from_the_nearest_Ru_site_A": 1.32, "Bader_charge_e": -0.13}, "emptiest_Ru_site_before_it_was_emptied": {"neighbours_A": {"Ru": [2.64, 2.64, 2.64, 2.64, 2.64, 2.64, 2.7, 2.7, 2.7, 2.7, 2.7, 2.7]}, "next_atom_beyond_those_A": 3.78, "Voronoi_volume_A3": 13.5}, "nearest_atom_to_that_site_now_A": 1.32, "Ar_to_that_A": 1.32, "over_the_lowest_form_eV": {"r²SCAN": 0.0}}, {"form": "B", "Ar": {"neighbours_A": {"Ru": [2.41, 2.41, 2.45, 2.51]}, "next_atom_beyond_those_A": 3.01, "Voronoi_volume_A3": 17.6, "from_the_nearest_Ru_site_A": 1.35, "Bader_charge_e": -0.13}, "emptiest_Ru_site_before_it_was_emptied": {"neighbours_A": {"Ru": [2.64, 2.64, 2.64, 2.64, 2.64, 2.64, 2.7, 2.7, 2.7, 2.7, 2.7, 2.7]}, "next_atom_beyond_those_A": 3.78, "Voronoi_volume_A3": 13.5}, "nearest_atom_to_that_site_now_A": 1.36, "Ar_to_that_A": 1.36, "over_the_lowest_form_eV": {"r²SCAN": 0.12}}, {"form": "C", "Ar": {"neighbours_A": {"Ru": [2.63, 2.69, 2.71, 2.73, 2.75, 2.75, 2.76, 2.78, 2.82, 2.85, 2.86, 2.92]}, "next_atom_beyond_those_A": 3.65, "Voronoi_volume_A3": 15.0, "from_the_nearest_Ru_site_A": 0.15, "Bader_charge_e": -0.14}, "emptiest_Ru_site_before_it_was_emptied": {"neighbours_A": {"Ru": [2.64, 2.64, 2.64, 2.64, 2.64, 2.64, 2.7, 2.7, 2.7, 2.7, 2.7, 2.7]}, "next_atom_beyond_those_A": 3.78, "Voronoi_volume_A3": 13.5}, "nearest_atom_to_that_site_now_A": 2.47, "Ar_to_that_A": 4.5, "over_the_lowest_form_eV": {"r²SCAN": 2.01}}], "lowest_form_over_the_lowest_state_of_Ar_here_eV": {"r²SCAN": 0.61, "PBEsol": 0.9, "RPBE": 0.64}, "main_hops": [{"hop": 1, "between_forms": ["A", "C"], "atoms_that_move_A": [["Ru", 2.63], ["Ar", 1.22]], "Ar_at_the_top": {"neighbours_A": {"Ru": [2.44, 2.44, 2.64, 2.72, 2.81, 2.91, 2.91, 3.01, 3.02, 3.03]}, "next_atom_beyond_those_A": 3.17, "Voronoi_volume_A3": 15.9, "Bader_charge_e": -0.14}, "top_over_its_two_ends_eV": {"r²SCAN": [3.01, 0.99]}, "top_over_the_lowest_form_eV": {"r²SCAN": 3.01}}, {"hop": 2, "between_forms": ["B", "C"], "atoms_that_move_A": [["Ru", 2.46], ["Ar", 1.22]], "Ar_at_the_top": {"neighbours_A": {"Ru": [2.46, 2.53, 2.54, 2.58, 2.77, 2.84, 2.96, 3.04, 3.11, 3.11, 3.11]}, "next_atom_beyond_those_A": 3.31, "Voronoi_volume_A3": 15.9, "Bader_charge_e": -0.14}, "top_over_its_two_ends_eV": {"r²SCAN": [2.98, 1.09]}, "top_over_the_lowest_form_eV": {"r²SCAN": 3.1}}], "lowest_route_in_any_direction": {"hops_in_a_repeat": 8, "repeat_A": 4.26, "highest_hop": 2, "migration_barrier_eV": {"r²SCAN": 3.1, "PBEsol": 3.18, "RPBE": 2.87}}}, {"defect": "Ar as an interstitial, or on a site beside an interstitial Ru atom", "not_calculated": "The learned potential put this defect's forms, and any routes that it found, over 1 eV above another's."}], "at_the_boundary": [{"defect": "Ar on a site", "searched": {"PET-MAD": {"starts": 22, "forms": 6}, "r²SCAN": {"forms": 2}}, "forms": [{"form": "A", "Ar": {"height_A": 2.04, "neighbours_A": {"Ru": [2.39, 2.55, 2.79, 2.79, 2.8, 2.8, 2.87, 2.87, 2.91, 2.91, 2.99, 2.99]}, "next_atom_beyond_those_A": 3.57, "Voronoi_volume_A3": 15.3, "from_the_nearest_Ru_site_A": 0.27, "Bader_charge_e": -0.14}, "over_the_lowest_form_eV": {"r²SCAN": 0.0}}], "lowest_form_over_the_lowest_state_of_Ar_here_eV": {"r²SCAN": 0.0, "PBEsol": 0.0, "RPBE": 0.0}}, {"defect": "Ar in place of Ru, with one Ru vacancy", "searched": {"PET-MAD": {"starts": 134, "forms": 90, "paths": 408}, "r²SCAN": {"forms": 15, "paths": 16, "further_tops_looked_at": 7}}, "forms": [{"form": "A", "Ar": {"height_A": 1.28, "neighbours_A": {"Ru": [2.49, 2.5, 2.61, 2.61]}, "next_atom_beyond_those_A": 2.96, "Voronoi_volume_A3": 17.9, "from_the_nearest_Ru_site_A": 1.09, "Bader_charge_e": -0.12}, "emptiest_Ru_site_before_it_was_emptied": {"height_A": 0.0, "neighbours_A": {"Ru": [2.53, 2.53, 2.61, 2.61, 2.61, 2.61, 2.62, 2.62, 2.62, 2.7, 2.7]}, "next_atom_beyond_those_A": 3.7, "Voronoi_volume_A3": 13.0}, "nearest_atom_to_that_site_now_A": 1.44, "Ar_to_that_A": 1.44, "over_the_lowest_form_eV": {"r²SCAN": 0.0}}, {"form": "B", "Ar": {"height_A": 2.24, "neighbours_A": {"Ru": [2.42, 2.51, 2.52, 2.75, 2.82, 2.82, 2.99, 2.99]}, "next_atom_beyond_those_A": 3.51, "Voronoi_volume_A3": 18.1, "from_the_nearest_Ru_site_A": 1.35, "Bader_charge_e": -0.12}, "emptiest_Ru_site_before_it_was_emptied": {"height_A": 2.28, "neighbours_A": {"Ru": [2.53, 2.61, 2.63, 2.63, 2.68, 2.68, 2.68, 2.68, 2.7, 2.7, 2.89, 2.89]}, "next_atom_beyond_those_A": 3.7, "Voronoi_volume_A3": 13.7}, "nearest_atom_to_that_site_now_A": 1.35, "Ar_to_that_A": 1.35, "over_the_lowest_form_eV": {"r²SCAN": 0.62}}, {"form": "C", "Ar": {"height_A": 1.93, "neighbours_A": {"Ru": [2.39, 2.41, 2.53, 2.62, 2.92, 2.92, 3.05, 3.05]}, "next_atom_beyond_those_A": 3.47, "Voronoi_volume_A3": 17.9, "from_the_nearest_Ru_site_A": 1.36, "Bader_charge_e": -0.13}, "emptiest_Ru_site_before_it_was_emptied": {"height_A": 1.88, "neighbours_A": {"Ru": [2.61, 2.61, 2.61, 2.67, 2.68, 2.68, 2.7, 2.7, 2.72, 2.72, 2.72, 2.72]}, "next_atom_beyond_those_A": 3.76, "Voronoi_volume_A3": 13.6}, "nearest_atom_to_that_site_now_A": 1.36, "Ar_to_that_A": 1.36, "over_the_lowest_form_eV": {"r²SCAN": 1.01}}, {"form": "D", "Ar": {"height_A": 2.06, "neighbours_A": {"Ru": [2.38, 2.54, 2.76, 2.78, 2.81, 2.81, 2.87, 2.88, 2.89, 2.91, 2.97, 2.99]}, "next_atom_beyond_those_A": 3.55, "Voronoi_volume_A3": 15.2, "from_the_nearest_Ru_site_A": 0.26, "Bader_charge_e": -0.15}, "emptiest_Ru_site_before_it_was_emptied": {"height_A": 0.0, "neighbours_A": {"Ru": [2.53, 2.53, 2.61, 2.61, 2.61, 2.61, 2.62, 2.62, 2.62, 2.7, 2.7]}, "next_atom_beyond_those_A": 3.7, "Voronoi_volume_A3": 13.0}, "nearest_atom_to_that_site_now_A": 2.37, "Ar_to_that_A": 3.61, "over_the_lowest_form_eV": {"r²SCAN": 1.72}}, {"form": "E", "Ar": {"height_A": 1.82, "neighbours_A": {"Ru": [2.36, 2.63, 2.68, 2.73, 2.74, 2.78, 2.8, 2.9, 2.99, 3.01, 3.05, 3.19]}, "next_atom_beyond_those_A": 3.53, "Voronoi_volume_A3": 15.4, "from_the_nearest_Ru_site_A": 0.52, "Bader_charge_e": -0.16}, "emptiest_Ru_site_before_it_was_emptied": {"height_A": 2.28, "neighbours_A": {"Ru": [2.53, 2.61, 2.63, 2.63, 2.68, 2.68, 2.68, 2.68, 2.7, 2.7, 2.89, 2.89]}, "next_atom_beyond_those_A": 3.7, "Voronoi_volume_A3": 13.7}, "nearest_atom_to_that_site_now_A": 2.43, "Ar_to_that_A": 3.34, "over_the_lowest_form_eV": {"r²SCAN": 2.47}}], "lowest_form_over_the_lowest_state_of_Ar_here_eV": {"r²SCAN": 0.33, "PBEsol": 0.58, "RPBE": 0.32}, "main_hops": [{"hop": 1, "between_forms": ["A", "D"], "atoms_that_move_A": [["Ru", 2.68], ["Ar", 0.97]], "Ar_at_the_top": {"height_A": 1.86, "neighbours_A": {"Ru": [2.52, 2.62, 2.63, 2.69, 2.69, 2.86, 2.92, 2.96, 2.97, 3.0, 3.04, 3.18]}, "next_atom_beyond_those_A": 3.31, "Voronoi_volume_A3": 15.7, "Bader_charge_e": -0.15}, "top_over_its_two_ends_eV": {"r²SCAN": [2.68, 0.96]}, "top_over_the_lowest_form_eV": {"r²SCAN": 2.68}}, {"hop": 2, "between_forms": ["D", "B"], "atoms_that_move_A": [["Ru", 2.35], ["Ar", 1.36]], "Ar_at_the_top": {"height_A": 2.26, "neighbours_A": {"Ru": [2.48, 2.56, 2.67, 2.67, 2.74, 2.85, 2.89, 3.0, 3.0, 3.02, 3.11]}, "next_atom_beyond_those_A": 3.21, "Voronoi_volume_A3": 15.9, "Bader_charge_e": -0.14, "moment_muB": 0.01}, "top_over_its_two_ends_eV": {"r²SCAN": [1.03, 2.13]}, "top_over_the_lowest_form_eV": {"r²SCAN": 2.75}}, {"hop": 3, "between_forms": ["one that isn't listed", "B"], "atoms_that_move_A": [["Ru", 2.43], ["Ar", 1.3]], "Ar_at_the_top": {"height_A": 2.17, "neighbours_A": {"Ru": [2.45, 2.62, 2.65, 2.67, 2.68, 2.84, 2.95, 3.06, 3.12, 3.12]}, "next_atom_beyond_those_A": 3.19, "Voronoi_volume_A3": 16.3, "Bader_charge_e": -0.14}, "top_over_the_lowest_form_eV": {"r²SCAN": 3.45}}, {"hop": 4, "between_forms": ["C", "E"], "atoms_that_move_A": [["Ru", 2.7], ["Ar", 1.27]], "Ar_at_the_top": {"height_A": 1.94, "neighbours_A": {"Ru": [2.56, 2.56, 2.57, 2.76, 2.79, 2.79, 2.83, 2.89, 2.9, 3.06, 3.07, 3.14]}, "next_atom_beyond_those_A": 3.51, "Voronoi_volume_A3": 15.7, "Bader_charge_e": -0.15}, "top_over_its_two_ends_eV": {"r²SCAN": [2.48, 1.01]}, "top_over_the_lowest_form_eV": {"r²SCAN": 3.48}}], "lowest_route_along_[1-210]": {"hops_in_a_repeat": 4, "repeat_A": {"[1-210]": 2.7, "[10-1-2]": 0.0}, "highest_hop": 2, "migration_barrier_eV": {"r²SCAN": 2.75, "PBEsol": 2.76, "RPBE": 2.56}}, "lowest_route_along_[10-1-2]": {"hops_in_a_repeat": 16, "repeat_A": {"[1-210]": 4.06, "[10-1-2]": 4.86}, "highest_hop": 4, "migration_barrier_eV": {"r²SCAN": 3.48, "PBEsol": 3.53, "RPBE": 3.22}}}, {"defect": "Ar as an interstitial, or on a site beside an interstitial Ru atom", "searched": {"PET-MAD": {"starts": 128, "forms": 41, "paths": 367}, "r²SCAN": {"forms": 5, "paths": 5, "further_tops_looked_at": 8}}, "forms": [{"form": "A", "Ar": {"height_A": 1.09, "neighbours_A": {"Ru": [2.13, 2.14, 2.19, 2.19, 2.58]}, "next_atom_beyond_those_A": 3.1, "Voronoi_volume_A3": 12.5, "from_the_nearest_Ru_site_A": 1.63, "Bader_charge_e": -0.26}, "over_the_lowest_form_eV": {"r²SCAN": 0.0}}, {"form": "B", "Ar": {"height_A": 1.39, "neighbours_A": {"Ru": [2.11, 2.21, 2.21, 2.28, 2.28]}, "next_atom_beyond_those_A": 2.74, "Voronoi_volume_A3": 11.5, "from_the_nearest_Ru_site_A": 1.39, "Bader_charge_e": -0.32}, "over_the_lowest_form_eV": {"r²SCAN": 0.03}}, {"form": "C", "Ar": {"height_A": 2.95, "neighbours_A": {"Ru": [2.16, 2.22, 2.22, 2.3, 2.3, 2.51]}, "next_atom_beyond_those_A": 3.01, "Voronoi_volume_A3": 11.5, "from_the_nearest_Ru_site_A": 1.43, "Bader_charge_e": -0.32}, "over_the_lowest_form_eV": {"r²SCAN": 1.11}}], "lowest_form_over_the_lowest_state_of_Ar_here_eV": {"r²SCAN": 3.77, "PBEsol": 3.57, "RPBE": 3.73}, "main_hops": [{"hop": 1, "between_forms": ["B", "A"], "atoms_that_move_A": [["Ar", 1.38]], "Ar_at_the_top": {"height_A": 1.28, "neighbours_A": {"Ru": [2.12, 2.12, 2.15]}, "next_atom_beyond_those_A": 2.61, "Voronoi_volume_A3": 12.4, "Bader_charge_e": -0.28}, "top_over_its_two_ends_eV": {"r²SCAN": [0.4, 0.43]}, "top_over_the_lowest_form_eV": {"r²SCAN": 0.43}}, {"hop": 2, "between_forms": ["B", "C"], "atoms_that_move_A": [["Ar", 2.96]], "Ar_at_the_top": {"height_A": 1.55, "neighbours_A": {"Ru": [2.11, 2.15, 2.18, 2.32, 2.56]}, "next_atom_beyond_those_A": 2.87, "Voronoi_volume_A3": 12.6, "Bader_charge_e": -0.29}, "top_over_its_two_ends_eV": {"r²SCAN": [2.38, 1.29]}, "top_over_the_lowest_form_eV": {"r²SCAN": 2.4}}], "lowest_route_along_[1-210]": {"hops_in_a_repeat": 2, "repeat_A": {"[1-210]": 2.7, "[10-1-2]": 0.0}, "highest_hop": 1, "migration_barrier_eV": {"r²SCAN": 0.43, "PBEsol": 0.55, "RPBE": 0.36}}, "lowest_route_along_[10-1-2]": {"hops_in_a_repeat": 3, "repeat_A": {"[1-210]": 1.35, "[10-1-2]": 4.86}, "highest_hop": 2, "migration_barrier_eV": {"r²SCAN": 2.4, "PBEsol": 2.66, "RPBE": 2.21}}}], "result": {"in the perfect crystal": {"carried_in_r²SCAN_by": "Ar in place of Ru, with one Ru vacancy", "activation_energy_eV": {"r²SCAN": 3.72, "PBEsol": 4.08, "RPBE": 3.51}}, "along [1-210]": {"carried_in_r²SCAN_by": "Ar in place of Ru, with one Ru vacancy", "activation_energy_eV": {"r²SCAN": 3.08, "PBEsol": 3.33, "RPBE": 2.88}}, "along [10-1-2]": {"carried_in_r²SCAN_by": "Ar in place of Ru, with one Ru vacancy", "activation_energy_eV": {"r²SCAN": 3.82, "PBEsol": 4.11, "RPBE": 3.54}}, "segregation_energy_eV_negative_if_bound": {"r²SCAN": -0.96, "PBEsol": -0.91, "RPBE": -0.86}, "easiest_top_over_the_lowest_state_in_the_perfect_crystal_eV": {"r²SCAN": 2.12, "PBEsol": 2.43, "RPBE": 2.02}, "easiest_direction_less_the_perfect_crystal_eV": {"r²SCAN": -0.64, "PBEsol": -0.74, "RPBE": -0.63}, "agreement": "The methods agree on the sign. In r²SCAN, PBEsol and RPBE the activation energy is lower along the boundary. They span 0.11 eV, or 15% of the largest.", "with_the_segregation_energy_counted": {"about": "That difference plus the segregation energy is the change in the activation energy of the flux of Ar, while it's dilute and in equilibrium with the perfect crystal. A strongly bound one soon fills its sites, and then gains less.", "easiest_direction_less_the_perfect_crystal_eV": {"r²SCAN": -1.6, "PBEsol": -1.65, "RPBE": -1.49}, "agreement": "The methods agree on the sign. In r²SCAN, PBEsol and RPBE that flux has a lower activation energy along the boundary. They span 0.16 eV, or 10% of the largest."}, "log10_rates": {"about": "The common logarithm of (kT/h) exp(−E/kT), per second, with that activation energy as E. The prefactor is assumed, and entropies and correlation are left out, so it may be off by a few powers of ten.", "at_100_C": {"easiest direction": {"r²SCAN": -28.7, "PBEsol": -32.1, "RPBE": -26.0, "spread": 6.1}, "perfect crystal": {"r²SCAN": -37.4, "PBEsol": -42.2, "RPBE": -34.5, "spread": 7.7}}, "at_400_C": {"easiest direction": {"r²SCAN": -9.9, "PBEsol": -11.8, "RPBE": -8.4, "spread": 3.4}, "perfect crystal": {"r²SCAN": -14.7, "PBEsol": -17.4, "RPBE": -13.1, "spread": 4.3}}}}, "structures": {"of": "Ar in place of Ru, with one Ru vacancy, at the boundary, relaxed in r²SCAN", "cell_A": [[6.7603, -4.8633, 0.0], [6.7603, 4.8633, 0.0], [0.0, 0.0, 28.8611]], "boundary_at_z_A": 14.43, "symbols": "Ru Ru Ru Ru Ru Ru Ru Ru Ru Ru Ru Ru Ru Ru Ru Ru Ru Ru Ru Ru Ru Ru Ru Ru Ru Ru Ru Ru Ru Ru Ru Ru Ru Ru Ru Ru Ru Ru Ru Ru Ru Ru Ru Ru Ru Ru Ru Ru Ru Ru Ru Ru Ru Ru Ru Ru Ru Ru Ru Ru Ru Ru Ru Ru Ru Ru Ru Ru Ru Ru Ru Ru Ru Ru Ru Ru Ru Ru Ru Ru Ru Ru Ru Ru Ru Ru Ru Ru Ru Ru Ru Ru Ru Ru Ru Ru Ru Ru Ru Ru Ru Ru Ru Ru Ru Ru Ru Ru Ru Ru Ru Ru Ru Ru Ru Ru Ru Ru Ru Ru Ru Ru Ru Ru Ru Ru Ru Ru Ru Ru Ru Ru Ru Ru Ru Ru Ru Ru Ar", "lowest_form_A": [[2.03, 2.2, 0.0], [0.68, 4.43, 0.0], [0.68, 0.77, 1.88], [0.68, 0.77, 26.98], [4.73, 2.2, 0.0], [3.38, 4.43, 0.0], [3.38, 0.77, 1.88], [3.38, 0.77, 26.98], [7.44, 2.2, 0.0], [6.08, 4.43, 0.0], [6.08, 0.77, 1.88], [6.08, 0.77, 26.98], [10.14, 2.2, 0.0], [8.79, 4.43, 0.0], [8.79, 0.77, 1.88], [8.79, 0.77, 26.98], [12.84, 2.2, 0.0], [11.49, 4.43, 0.0], [11.49, 0.77, 1.88], [11.49, 0.77, 26.98], [0.67, 3.34, 2.28], [2.03, 1.85, 3.97], [-0.68, 4.46, 4.3], [0.67, 2.97, 6.02], [2.03, 0.73, 6.36], [-0.68, 4.09, 8.07], [0.67, 1.85, 8.43], [2.03, 0.36, 10.11], [-0.66, 2.97, 10.46], [0.67, 4.14, 12.53], [-0.72, 2.73, 14.62], [0.67, 4.12, 16.33], [0.67, 1.53, 16.63], [-0.67, 3.01, 18.4], [2.02, 0.4, 18.73], [0.67, 1.88, 20.44], [-0.68, 4.13, 20.79], [2.03, 0.76, 22.5], [0.68, 3.0, 22.84], [-0.68, 4.48, 24.56], [2.03, 1.86, 24.88], [0.68, 3.35, 26.58], [3.38, 3.34, 2.28], [4.73, 1.85, 3.98], [2.03, 4.46, 4.3], [3.38, 2.97, 6.02], [4.73, 0.73, 6.37], [2.02, 4.09, 8.07], [3.38, 1.86, 8.41], [4.73, 0.36, 10.13], [2.0, 2.97, 10.46], [3.42, 1.48, 12.14], [3.34, 4.03, 12.54], [2.07, 2.73, 14.62], [3.41, 0.42, 14.42], [3.38, 4.11, 16.34], [3.36, 1.51, 16.7], [2.02, 3.01, 18.4], [4.74, 0.4, 18.73], [3.38, 1.88, 20.44], [2.03, 4.12, 20.79], [4.73, 0.75, 22.49], [3.38, 3.0, 22.84], [2.03, 4.48, 24.56], [4.73, 1.86, 24.88], [3.38, 3.35, 26.58], [6.08, 3.34, 2.28], [7.44, 1.85, 3.98], [4.73, 4.46, 4.3], [6.08, 2.98, 6.02], [7.43, 0.72, 6.37], [4.74, 4.11, 8.09], [6.08, 1.85, 8.41], [7.43, 0.34, 10.14], [4.75, 2.98, 10.47], [6.07, 1.46, 12.14], [6.01, 3.99, 12.53], [4.73, 2.68, 14.47], [6.06, 0.44, 14.43], [6.09, 4.13, 16.3], [6.08, 1.54, 16.71], [4.74, 3.03, 18.38], [7.43, 0.4, 18.73], [6.08, 1.89, 20.45], [4.73, 4.13, 20.78], [7.43, 0.76, 22.49], [6.08, 3.0, 22.84], [4.73, 4.48, 24.56], [7.44, 1.86, 24.88], [6.08, 3.35, 26.58], [8.79, 3.34, 2.28], [10.14, 1.85, 3.98], [7.44, 4.46, 4.3], [8.79, 2.98, 6.02], [10.14, 0.73, 6.37], [7.44, 4.09, 8.07], [8.78, 1.84, 8.41], [10.13, 0.36, 10.13], [7.43, 3.0, 10.47], [8.8, 1.46, 12.14], [8.85, 3.99, 12.53], [7.43, 2.66, 14.42], [8.81, 0.44, 14.43], [8.78, 4.12, 16.3], [8.78, 1.54, 16.71], [7.43, 3.02, 18.4], [10.13, 0.4, 18.73], [8.78, 1.89, 20.45], [7.43, 4.13, 20.8], [10.14, 0.75, 22.49], [8.79, 3.0, 22.84], [7.44, 4.48, 24.56], [10.14, 1.86, 24.88], [8.79, 3.35, 26.58], [11.49, 3.34, 2.28], [12.84, 1.85, 3.97], [10.14, 4.46, 4.3], [11.49, 2.97, 6.02], [12.84, 0.73, 6.36], [10.13, 4.11, 8.09], [11.48, 1.86, 8.41], [12.84, 0.36, 10.11], [10.12, 2.98, 10.47], [11.44, 1.47, 12.14], [11.52, 4.03, 12.54], [10.14, 2.68, 14.47], [11.46, 0.42, 14.42], [11.48, 4.11, 16.34], [11.5, 1.51, 16.7], [10.13, 3.03, 18.38], [12.84, 0.4, 18.73], [11.49, 1.88, 20.44], [10.14, 4.13, 20.78], [12.84, 0.76, 22.5], [11.49, 3.0, 22.84], [10.14, 4.48, 24.56], [12.84, 1.86, 24.88], [11.49, 3.35, 26.58], [0.67, 1.08, 13.15]], "top_of_the_easiest_route_A": [[2.03, 2.2, 0.0], [0.68, 4.43, 0.0], [0.68, 0.77, 1.88], [0.68, 0.77, 26.98], [4.73, 2.2, 0.0], [3.38, 4.43, 0.0], [3.38, 0.77, 1.88], [3.38, 0.77, 26.98], [7.44, 2.2, 0.0], [6.08, 4.43, 0.0], [6.08, 0.77, 1.88], [6.08, 0.77, 26.98], [10.14, 2.2, 0.0], [8.79, 4.43, 0.0], [8.79, 0.77, 1.88], [8.79, 0.77, 26.98], [12.84, 2.2, 0.0], [11.49, 4.43, 0.0], [11.49, 0.77, 1.88], [11.49, 0.77, 26.98], [0.67, 3.34, 2.28], [2.02, 1.84, 3.97], [-0.68, 4.46, 4.29], [0.66, 2.96, 6.02], [2.01, 0.73, 6.35], [-0.71, 4.09, 8.08], [0.65, 1.83, 8.42], [2.04, 0.29, 10.03], [-0.71, 2.97, 10.42], [0.68, 4.15, 12.55], [-0.67, 2.72, 14.62], [0.77, 0.46, 14.39], [0.68, 4.18, 16.36], [0.71, 1.55, 16.71], [-0.68, 3.05, 18.39], [2.06, 0.42, 18.74], [0.69, 1.9, 20.45], [-0.66, 4.15, 20.79], [2.04, 0.77, 22.5], [0.69, 3.01, 22.85], [-0.67, 4.49, 24.57], [2.03, 1.87, 24.89], [0.68, 3.35, 26.58], [3.37, 3.34, 2.28], [4.73, 1.84, 3.97], [2.02, 4.46, 4.3], [3.37, 2.96, 6.01], [4.72, 0.72, 6.35], [2.01, 4.08, 8.04], [3.37, 1.84, 8.4], [4.7, 0.34, 10.14], [2.04, 3.02, 10.36], [3.6, 1.0, 13.35], [3.36, 3.88, 12.61], [2.09, 2.78, 14.67], [3.41, 4.17, 16.37], [3.4, 1.54, 16.62], [2.06, 3.02, 18.4], [4.74, 0.42, 18.74], [3.4, 1.9, 20.45], [2.04, 4.14, 20.8], [4.74, 0.77, 22.5], [3.39, 3.01, 22.85], [2.04, 4.49, 24.57], [4.74, 1.87, 24.89], [3.38, 3.35, 26.58], [6.08, 3.34, 2.27], [7.43, 1.84, 3.98], [4.72, 4.46, 4.3], [6.07, 2.96, 6.01], [7.42, 0.71, 6.37], [4.73, 4.08, 8.09], [6.07, 1.83, 8.42], [7.41, 0.34, 10.14], [4.68, 2.93, 10.51], [6.05, 1.43, 12.14], [6.06, 3.94, 12.59], [4.75, 2.8, 14.6], [6.01, 0.44, 14.42], [6.15, 4.19, 16.34], [6.1, 1.56, 16.72], [4.74, 3.02, 18.4], [7.46, 0.42, 18.74], [6.1, 1.91, 20.45], [4.75, 4.14, 20.8], [7.45, 0.77, 22.5], [6.09, 3.01, 22.85], [4.74, 4.49, 24.57], [7.44, 1.87, 24.89], [6.09, 3.35, 26.58], [8.78, 3.34, 2.27], [10.13, 1.84, 3.98], [7.43, 4.45, 4.3], [8.78, 2.96, 6.01], [10.13, 0.71, 6.36], [7.43, 4.06, 8.08], [8.77, 1.82, 8.41], [10.13, 0.33, 10.14], [7.43, 2.96, 10.5], [8.81, 1.41, 12.13], [8.8, 3.89, 12.58], [7.44, 2.68, 14.46], [8.81, 0.45, 14.44], [8.8, 4.15, 16.33], [8.81, 1.56, 16.73], [7.47, 3.06, 18.39], [10.16, 0.42, 18.75], [8.8, 1.91, 20.46], [7.45, 4.15, 20.79], [10.15, 0.77, 22.5], [8.8, 3.01, 22.85], [7.44, 4.49, 24.57], [10.15, 1.87, 24.88], [8.79, 3.35, 26.59], [11.49, 3.34, 2.27], [12.84, 1.84, 3.97], [10.13, 4.46, 4.3], [11.48, 2.96, 6.0], [12.83, 0.72, 6.36], [10.12, 4.08, 8.07], [11.47, 1.84, 8.4], [12.78, 0.29, 10.08], [10.13, 2.96, 10.46], [11.44, 1.38, 12.11], [11.6, 3.86, 12.54], [10.16, 2.71, 14.45], [11.54, 0.46, 14.41], [11.49, 4.14, 16.34], [11.52, 1.55, 16.71], [10.16, 3.04, 18.42], [12.86, 0.42, 18.74], [11.5, 1.9, 20.46], [10.15, 4.15, 20.8], [12.86, 0.77, 22.5], [11.5, 3.01, 22.85], [10.15, 4.49, 24.57], [12.85, 1.87, 24.89], [11.5, 3.35, 26.59], [1.02, 1.53, 12.17]]}, "run_times": ["search for forms and paths on the learned potential PET-MAD, 23 runs (95 to 141 atoms): 2 to 2,728 s each on 8 vCPUs (AMD EPYC, Intel Xeon).", "search for forms and paths on the learned potential PET-MAD, 2 runs (139 to 141 atoms): 1,175 to 3,855 s each on 16 vCPUs (AMD EPYC, Intel Xeon).", "force constants on the learned potential PET-MAD, from which DFT's optimiser starts, 18 runs (139 to 141 atoms): 37 to 235 s each on 8 vCPUs (AMD EPYC, Intel Xeon).", "r²SCAN relaxations of forms, paths and saddles in the DFT code, 24 runs (139 to 141 atoms): 14 to 133 s each on one H100.", "r²SCAN single point, with a search for lower electronic states, in the DFT code, 15 runs (139 to 141 atoms): 46 to 62 s each on one H100.", "PBEsol stresses of the perfect crystal, for its lattice, in the DFT code (2 atoms): 13 s on 16 vCPUs (AMD EPYC).", "PBEsol single point, with a search for lower electronic states, in the DFT code, 9 runs (139 to 141 atoms): 22 to 31 s each on one H100.", "RPBE stresses of the perfect crystal, for its lattice, in the DFT code (2 atoms): 13 s on 16 vCPUs (AMD EPYC).", "RPBE single point, with a search for lower electronic states, in the DFT code, 9 runs (139 to 141 atoms): 23 to 34 s each on one H100.", "r²SCAN single point, with a search for lower electronic states, in the DFT code (140 atoms): 725 s on 16 vCPUs (AMD EPYC).", "PBEsol single point, with a search for lower electronic states, in the DFT code (140 atoms): 348 s on 16 vCPUs (AMD EPYC).", "RPBE single point, with a search for lower electronic states, in the DFT code (140 atoms): 343 s on 16 vCPUs (AMD EPYC).", "r²SCAN relaxations of forms, paths and saddles in the DFT code, 6 runs (95 to 96 atoms): 194 to 857 s each on 8 vCPUs (AMD EPYC 9755).", "r²SCAN single point, with a search for lower electronic states, in the DFT code, 7 runs (95 to 96 atoms): 676 to 1,299 s each on 8 vCPUs (AMD EPYC, AMD EPYC 9755).", "PBEsol single point, with a search for lower electronic states, in the DFT code, 4 runs (95 to 96 atoms): 238 to 590 s each on 8 vCPUs (AMD EPYC, AMD EPYC 9755).", "RPBE single point, with a search for lower electronic states, in the DFT code, 4 runs (95 to 96 atoms): 251 to 630 s each on 8 vCPUs (AMD EPYC, AMD EPYC 9755)."]}